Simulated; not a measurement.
{"material": "amorphous Y₀.₈Ti₀.₂O₁.₆ on GaN", "family": "amorphous insulators on GaN and silicon carbide", "design": {"channel": "GaN", "host": "Y", "guest": "Ti", "share": 0.2, "nitrogen": 0}, "what": "band alignment of amorphous Y₀.₈Ti₀.₂O₁.₆ on GaN(0001)", "method": "The line-up is the mean of 10 stacks in r²SCAN, and the insulator's edges are the median of 6 vibrating cells in dielectric-dependent PBE0. All were quenched with the learned potential PET-MAD. The channel's edges are HSE06's, with spin–orbit coupling. The code is our DFT code, but for the channel's lattice and spin–orbit shift and the permittivity, which are VASP's. The interfaces are abrupt, with no interlayer. A stack has a gap if r²SCAN gives it over 0.3 eV at its one k-point. The others are averaged in, and the barriers are unsound if they are the majority. The optical permittivity is from r²SCAN in VASP.", "check_against_measurements": {"summary": "Barriers for holes were compared with 18 photoemission values from three groups, mostly of simple oxides on GaN. A change of insulator within one group's values was 0.63 eV off, against 1.03 eV for predicting no change, but among the metal oxides alone it was hardly better than predicting no change. Barriers for electrons failed the same check (1.6 eV off, no better than no change), and oxynitrides, the interface's own dipole and the other properties are unchecked.", "properties": {"barrier for holes": {"bar": "missed, with an error in a change of 0.63 eV, where 0.5 was allowed and predicting no change gives 1.03", "least_change_taken_as_resolved": "0.65 eV"}}, "failed": {"barrier for electrons": "an error in a change of 1.63 eV, against a bar of 0.50 and 1.60 for predicting no change"}}, "known_limit": "Against 12 measured cases on GaN and SiC, ten of this method's conduction edges were within about 0.8 eV, as often high as low. MgO's was about 3 eV too low, and that of an oxide of Al and Ti 1.5 eV too high. So a change in the barrier for electrons between insulators was no better than predicting none.", "caveats": ["By our own rule, a cell is partly crystallised if its cations' strongest Bragg peak is over half a perfect crystal's. Glassy ones have 0.15 to 0.4 of it, and some lie between.", "The hybrid's gaps of these glasses can miss those of real films by about 2 eV either way. Silica's is 9.9 eV against a measured 8.9 (Afanas'ev and Stesmans, 2000), and MgO's barriers on GaN are 2.3 eV for holes and 0.1 for electrons, against a measured 1.2 and 2.8 (Supardan and colleagues, 2019)."], "percent_of_stacks_with_a_gap": 100.0, "channel_gap_ev": 3.154, "values": {"electron_barrier_ev": 1.189, "hole_barrier_ev": 1.162, "insulator_gap_ev": 5.505, "density_g_cm3": 4.732, "optical_permittivity": 3.959}, "standard_errors_of_sampling": {"electron_barrier_ev": 0.131, "hole_barrier_ev": 0.129, "insulator_gap_ev": 0.055, "density_g_cm3": 0.027, "optical_permittivity": 0.035}, "partly_crystallised_but_counted_with_the_rest": {"stacks": "0 of 10", "cells_of_the_glass": "0 of 6"}, "definitions": "The barrier for holes is the channel's valence edge less the insulator's, and that for electrons is the insulator's conduction edge less the channel's. By our own rule, the glass's valence edge passes over one filled level for every 20 anions, which in oxides usually puts it 0.2 to 0.7 eV under the highest, and with nitrogen can put it further. Its conduction edge passes over up to as many empty levels that are spread over fewer than ten atoms.", "run_times": ["r²SCAN and HSE06 on the channel's crystal in our DFT code (4 atoms): 11 s on 16 vCPUs (Intel Xeon).", "melt, quench and vibrations of the glass with PET-MAD, 6 runs (104 atoms): 2,164 to 2,673 s each on 4 vCPUs (AMD EPYC).", "r²SCAN relaxation of the glass in our DFT code, 6 runs (104 atoms): 203 to 1,506 s each on 16 vCPUs (AMD EPYC, Intel Xeon).", "levels of the glass in our DFT code, once with HSE06 and twice with dielectric-dependent PBE0, 6 runs (104 atoms): 273 to 730 s each on 16 vCPUs (AMD EPYC, Intel Xeon).", "melt and quench of the insulator on the channel with PET-MAD, 10 runs (281 atoms): 1,304 to 1,877 s each on 16 vCPUs (AMD EPYC).", "r²SCAN relaxation of the stack in our DFT code, 10 runs (371 atoms): 334 to 1,432 s each on 16 vCPUs (AMD EPYC, Intel Xeon)."]}